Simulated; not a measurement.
{"step": "WHO2Cl* + H* → WO2Cl* + H2*", "face": "W(110)", "about": "Part of a network of reactions for the thermal atomic layer deposition of W on itself. The slab was cut from the crystal at rev-vdW-DF2's lattice (a = 3.172 Å), and is 6.7 Å thick, with its lowest 50% of atoms held. In rev-vdW-DF2's tests of this slab with Cl, CO and an adatom, a finer k-mesh than the energies' moved an energy of adsorption by up to 0.04 eV (2.1%), a wider cell (where the site was the same) by 0.010 eV (0.5%), and more held layers by 0.02 eV (0.8%), where the percentages are of those energies' mean size.", "method": "Plane-wave PAW DFT in our DFT code. rev-vdW-DF2 made the structures and vibrations, from starts that learned potentials proposed, and r²SCAN+rVV10, optB88-vdW and RPBE are single points on those structures. optB88-vdW is close kin to rev-vdW-DF2, so their agreement shows little, and RPBE has no dispersion, so it binds large fragments too weakly. A star marks what is adsorbed. Each fragment is alone in its cell on a clean face, where a film that grows is crowded and rough. Energies are electronic, with no zero-point energy unless they say so. The slab is W64, with its lowest 32 atoms held, in a cell of 1.14 nm² by 22.5 Å, with a dipole correction. Its k-mesh is 3×3 for structures and 3×3 for energies, which are extrapolated from a Gaussian smearing of 0.2 eV. Each energy had a search for lower electronic states. rev-vdW-DF2's also tested for a magnet, and the other methods have spin only where it found one. Wavenumbers are with the slab held still, so by the reduced mass the stretch of a bond to one of its atoms is too low, by up to about half where that atom is much the lighter. Reactants and products are each at their lowest found, and apart, from runs that aren't among those timed here. For a metal complex that any cycle doses, a whole silane, H2, O2, O3 and N2O, that is only among the forms in which it lands from the gas. Atoms count as bonded within 1.22 times the sum of their covalent radii plus 0.1 Å, and hollows of different stacking aren't told apart.", "search": "The learned potential PET-MAD began 36 scans and 80 guesses with the bonds half made, and refined the lowest. Another learned potential climbed from 32 copies of the lowest tops. DFT tried 1 of the lowest paths, and a lower one may exist. Moves between sites and conformers are taken to be faster than the step. One calculator jumped between all these structures, which is the likely cause of any warning on its trajectory's energy.", "known_errors": ["Against 15 barriers of small molecules on Ru, Rh, Ir and NiAl, derived from measurements (three are those of functionals that match molecular beams, one of them RPBE), the mean absolute error was 0.41 eV (46% of the mean size) in rev-vdW-DF2, 0.50 (55%) in r²SCAN+rVV10, 0.35 (39%) in optB88-vdW and 0.16 (18%) in RPBE. On average rev-vdW-DF2 put the 7 from the gas 0.56 eV (77%) too low, the 5 splittings on the surface 0.29 eV (31%) too low and the 3 recombinations 0.28 eV (22%) too high. In rev-vdW-DF2, 29 differences between them of over 0.2 eV (0.87 on average) were 58% off, and 86% had the right sign. So rev-vdW-DF2 missed our pass mark (0.2 eV and 25%, with differences under 50% off and 85% right in sign). RPBE met it. Trends between faces are barely tested. No measured case had a halogen, a precursor or a large ligand, or was on Mo or a silicide.", "In all 26 whole reactions that were checked against tabulated enthalpies (of metal halides, carbonyls and RuO₄), all four methods put the way from the gaseous precursor to the film too far uphill, by a mean 1.6 to 1.9 eV a molecule (47% to 57% of the mean size). Their spread doesn't show this error, and how it's shared among the steps is unknown.", "A random 162 steps were searched again on PET-MAD alone, about three times as hard and from another seed. In rev-vdW-DF2 its top was over 0.1 eV lower (about 14% of a typical barrier) in 24, and that much higher in 11. Only 10 of the lower ones were converged saddles that lead to the products, and those were at most 0.5 eV lower.", "As a test of the program alone, VASP made r²SCAN+rVV10 single points on the same structures for 1099 steps of smaller fragments without spin. Its barriers differed from our DFT code's by a mean 0.004 eV (0.6% of their mean size), and by at most 0.03."], "outcome": "On the lowest proposed path DFT couldn't converge this step's saddle, so the barrier is only an estimate, which may be too high or too low. The top is no stationary point: DFT relaxed it with its reacting coordinates held where PET-MAD's path was highest, and with springs on any other bond within the adsorbate that was about to part. ", "reaction_energy_eV": {"rev-vdW-DF2": 0.57, "r²SCAN+rVV10": 0.59, "optB88-vdW": 0.55, "RPBE": 0.44, "range": "0.15 eV, 28% of their mean size (0.04 eV without RPBE)", "signs": "agree"}, "in_rev-vdW-DF2": {"apart": {"WHO2Cl*": "W to 4 W; Cl to 1 W; H to 1 W; O to 1 W (×2)", "H*": "H to 3 W", "WO2Cl*": "W to 4 W; O to 1 W; O to 3 W", "H2*": "H to 1 W (×2)"}, "at_the_top": {"bonds_to_the_slab_Å": {"W1–W(s)": [2.6, 2.73, 3.1], "Cl2–W(s)": [2.59], "H3–W(s)": [1.97], "O5–W(s)": [2.09, 2.1], "H6–W(s)": [1.97]}, "own_bonds_Å": {"W1–Cl2": 2.39, "W1–O4": 1.73, "W1–O5": 2.01, "H3–H6": 0.75}, "bader_charge_e": -1.19, "bader_charges_e": {"W1": 1.45, "Cl2": -0.56, "H3": -0.05, "O4": -0.9, "O5": -1.13, "H6": -0.01}, "work_function_eV": {"clean": 5.02, "with_it": 5.15}, "d_band_centre_of_the_bonded_atoms_when_clean_eV": 0.0, "largest_move_of_a_slab_atom_Å": 0.13, "wavenumbers_cm-1": "1197i 314i 43 59 80 131 136 153 183 213 302 375 426 468 826 844 932 4100", "structure_Å": "W1 0.00 0.00 2.22; Cl2 -0.65 -2.27 2.63; H3 -2.44 2.98 2.03; O4 -0.23 1.33 3.30; O5 1.75 -0.78 1.60; H6 -1.70 3.07 1.98; W(s) 1.50 0.58 0.02; W(s) -0.46 -2.17 0.05; W(s) -1.32 0.48 0.03; W(s) -2.21 3.10 0.08; W(s) 2.40 -2.06 0.09"}}, "run_times": ["a search for a fragment's poses with the learned potential PET-MAD (69 atoms): 507 s on 16 vCPUs (Intel Xeon).", "a search for a step's saddles with the learned potential PET-MAD (70 atoms): 2,720 s on 16 vCPUs (AMD EPYC).", "rev-vdW-DF2 search for a saddle and its ends in our DFT code, with the learned potential PET-MAD choosing the steps (70 atoms): 7,494 s on 16 vCPUs (AMD EPYC).", "rev-vdW-DF2 relaxation of a slab in our DFT code (64 atoms): 78 s on 16 vCPUs (Intel Xeon).", "rev-vdW-DF2 single point on a slab in our DFT code, with a search for lower electronic states, 3 runs (64 to 70 atoms): 35 to 337 s each on 16 vCPUs (AMD EPYC, Intel Xeon).", "r²SCAN+rVV10 single point on a slab in our DFT code, with a search for lower electronic states, 2 runs (64 to 70 atoms): 156 to 196 s each on 16 vCPUs (AMD EPYC, Intel Xeon).", "optB88-vdW single point on a slab in our DFT code, with a search for lower electronic states, 2 runs (64 to 70 atoms): 75 to 103 s each on 16 vCPUs (AMD EPYC, Intel Xeon).", "RPBE single point on a slab in our DFT code, with a search for lower electronic states, 2 runs (64 to 70 atoms): 36 to 47 s each on 16 vCPUs (AMD EPYC).", "searches for saddles and their ends with a learned potential, and not DFT (70 atoms): 31 s on one shared H100.", "rev-vdW-DF2 force constants of an adsorbate by finite differences in our DFT code (70 atoms): 1,529 s on 16 vCPUs (Intel Xeon)."]}